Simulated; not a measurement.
{"series": "5 layers of WS₂", "what_changes": "the stacking", "about": "These values are gathered from the members' own records, and the series may have further members that aren't given here. A pair of members is compared in the methods that have both. The methods disagree on it if two put it in opposite orders, each by more than any stated margin, and it's otherwise too close to tell if one is within that margin. Signs are counted likewise. A percentage is null where the mean size is within the margin. Agreement between methods doesn't show that they're right.", "quantities": [{"quantity": "the potential's step, in mV", "methods_and_checks": ["Plane-wave PAW DFT in VASP, for free-standing layers with static nuclei, each in its method's own structure. Any values in HSE06 or the RPA are instead single points on the r²SCAN+rVV10 structures. Each layer's type of structure is assumed, and it may never have been made in that form. A stacking's letters are its planes' sites from the bottom, with capitals for the anions and a space between layers. A step is the electrostatic potential in the vacuum above less that below. r²SCAN+rVV10's steps are 10% off measured ones in bilayers and 20% in thicker stacks, for BN and dichalcogenides. It puts MoS₂'s above those of WS₂, MoSe₂ and WSe₂, where the one study of all four puts it lowest. Binding energies and gaps weren't checked against measurements. "], "members": [{"member": "AbA BaB AbA BaB AbA", "r²SCAN+rVV10": 0.0, "LDA": 0.0, "HSE06-D3(BJ)": 0.0}, {"member": "AbA BaB AcA BaB AbA", "r²SCAN+rVV10": 0.0, "LDA": 0.0, "HSE06-D3(BJ)": 0.0}, {"member": "AbA BaB AcA CaC AcA", "r²SCAN+rVV10": -55.6, "LDA": -79.0, "HSE06-D3(BJ)": -50.0}, {"member": "AbA BaB AcA CbC BcB", "r²SCAN+rVV10": -110.9, "LDA": -157.9, "HSE06-D3(BJ)": -99.8}, {"member": "AbA BaB CbC BaB AbA", "r²SCAN+rVV10": 0.0, "LDA": 0.0, "HSE06-D3(BJ)": 0.0}, {"member": "AbA BaB CbC BcB CbC", "r²SCAN+rVV10": 55.5, "LDA": 79.0, "HSE06-D3(BJ)": 49.9}, {"member": "AbA BcB AbA BaB AbA", "r²SCAN+rVV10": 1.1, "LDA": -0.9, "HSE06-D3(BJ)": 1.0}, {"member": "AbA BcB AbA BaB AcA", "r²SCAN+rVV10": -53.2, "LDA": -80.7, "HSE06-D3(BJ)": -47.4}, {"member": "AbA BcB AbA BaB CbC", "r²SCAN+rVV10": 55.1, "LDA": 78.4, "HSE06-D3(BJ)": 49.5}, {"member": "AbA BcB AbA BcB AbA", "r²SCAN+rVV10": 0.0, "LDA": 0.0, "HSE06-D3(BJ)": 0.0}, {"member": "AbA BcB AbA BcB CaC", "r²SCAN+rVV10": -108.2, "LDA": -159.3, "HSE06-D3(BJ)": -96.9}, {"member": "AbA BcB AbA BcB CbC", "r²SCAN+rVV10": -54.1, "LDA": -79.8, "HSE06-D3(BJ)": -48.5}, {"member": "AbA BcB AbA CaC AbA", "r²SCAN+rVV10": 2.2, "LDA": -2.3, "HSE06-D3(BJ)": 2.3}, {"member": "AbA BcB AbA CaC AcA", "r²SCAN+rVV10": 56.5, "LDA": 77.9, "HSE06-D3(BJ)": 50.8}, {"member": "AbA BcB CaC AbA BaB", "r²SCAN+rVV10": -164.7, "LDA": -237.6, "HSE06-D3(BJ)": -148.0}, {"member": "AbA BcB CaC AbA BcB", "r²SCAN+rVV10": -217.7, "LDA": -316.3, "HSE06-D3(BJ)": -195.3}, {"member": "AbA BcB CaC AbA CaC", "r²SCAN+rVV10": -110.2, "LDA": -157.0, "HSE06-D3(BJ)": -99.1}, {"member": "AbA BcB CaC AcA BaB", "r²SCAN+rVV10": -55.3, "LDA": -78.4, "HSE06-D3(BJ)": -49.7}, {"member": "AbA BcB CaC AcA CaC", "r²SCAN+rVV10": -109.7, "LDA": -158.9, "HSE06-D3(BJ)": -98.5}, {"member": "AbA BcB CaC AcA CbC", "r²SCAN+rVV10": -163.2, "LDA": -238.3, "HSE06-D3(BJ)": -146.3}, {"member": "AbA BcB CaC BcB AbA", "r²SCAN+rVV10": 0.0, "LDA": 0.0, "HSE06-D3(BJ)": 0.0}, {"member": "AbA BcB CaC BcB CaC", "r²SCAN+rVV10": -107.9, "LDA": -159.4, "HSE06-D3(BJ)": -96.7}, {"member": "AbA BcB CaC BcB CbC", "r²SCAN+rVV10": -54.0, "LDA": -79.8, "HSE06-D3(BJ)": -48.5}, {"member": "AbA BcB CbC AcA CaC", "r²SCAN+rVV10": 1.2, "LDA": -0.9, "HSE06-D3(BJ)": 1.1}, {"member": "AbA BcB CbC AcA CbC", "r²SCAN+rVV10": -53.0, "LDA": -80.7, "HSE06-D3(BJ)": -47.4}, {"member": "AbA BcB CbC BaB AbA", "r²SCAN+rVV10": -109.6, "LDA": -158.7, "HSE06-D3(BJ)": -98.5}, {"member": "AbA BcB CbC BaB AcA", "r²SCAN+rVV10": -163.6, "LDA": -237.5, "HSE06-D3(BJ)": -146.8}, {"member": "AbA BcB CbC BcB AbA", "r²SCAN+rVV10": 0.0, "LDA": 0.0, "HSE06-D3(BJ)": 0.0}, {"member": "AbA BcB CbC BcB CaC", "r²SCAN+rVV10": -108.9, "LDA": -158.1, "HSE06-D3(BJ)": -97.5}, {"member": "AbA BcB CbC BcB CbC", "r²SCAN+rVV10": -54.4, "LDA": -79.1, "HSE06-D3(BJ)": -48.8}, {"member": "AbA CaC AbA BaB AbA", "r²SCAN+rVV10": -1.0, "LDA": 0.8, "HSE06-D3(BJ)": -1.2}, {"member": "AbA CaC AbA BaB AcA", "r²SCAN+rVV10": -55.2, "LDA": -78.5, "HSE06-D3(BJ)": -49.6}, {"member": "AbA CaC AbA BcB CaC", "r²SCAN+rVV10": -110.4, "LDA": -157.0, "HSE06-D3(BJ)": -99.2}, {"member": "AbA CaC AbA BcB CbC", "r²SCAN+rVV10": -56.2, "LDA": -78.0, "HSE06-D3(BJ)": -50.8}, {"member": "AbA CaC AbA CaC AbA", "r²SCAN+rVV10": 0.0, "LDA": 0.0, "HSE06-D3(BJ)": 0.0}, {"member": "AbA CaC AbA CaC AcA", "r²SCAN+rVV10": 54.2, "LDA": 79.7, "HSE06-D3(BJ)": 48.4}, {"member": "AbA CaC AcA BaB AbA", "r²SCAN+rVV10": 109.7, "LDA": 158.6, "HSE06-D3(BJ)": 98.3}, {"member": "AbA CaC AcA CaC AbA", "r²SCAN+rVV10": 0.0, "LDA": 0.0, "HSE06-D3(BJ)": 0.0}, {"member": "AbA CaC AcA CaC AcA", "r²SCAN+rVV10": 54.6, "LDA": 79.1, "HSE06-D3(BJ)": 48.8}, {"member": "AbA CaC AcA CbC BcB", "r²SCAN+rVV10": -1.0, "LDA": 0.8, "HSE06-D3(BJ)": -1.2}, {"member": "AbA CaC BcB AbA BaB", "r²SCAN+rVV10": 164.9, "LDA": 237.4, "HSE06-D3(BJ)": 147.9}, {"member": "AbA CaC BcB CaC AbA", "r²SCAN+rVV10": 0.0, "LDA": 0.0, "HSE06-D3(BJ)": 0.0}, {"member": "AbA CaC BcB CaC AcA", "r²SCAN+rVV10": 54.2, "LDA": 79.7, "HSE06-D3(BJ)": 48.5}, {"member": "AbA CaC BcB CbC BaB", "r²SCAN+rVV10": 55.3, "LDA": 78.6, "HSE06-D3(BJ)": 49.7}, {"member": "AbA CaC BcB CbC BcB", "r²SCAN+rVV10": 110.0, "LDA": 158.8, "HSE06-D3(BJ)": 98.6}], "agreement": {"margin": 2.0, "all methods": {"on_each_member's_sign": {"agree": 31, "disagree": 1, "too_close_to_tell": 13}, "on_each_pair's_order": {"agree": 810, "disagree": 21, "too_close_to_tell": 159}}, "LDA against r²SCAN+rVV10": {"on_each_member's_sign": {"agree": 31, "disagree": 1, "too_close_to_tell": 13}, "on_each_pair's_order": {"agree": 810, "disagree": 19, "too_close_to_tell": 161}, "mean_difference": -13.4, "mean_absolute_difference_as_percent_of_the_mean_size": 45.0, "mean_absolute_difference_in_changes_between_members_as_percent_of_their_mean_size": 44.8}, "HSE06-D3(BJ) against r²SCAN+rVV10": {"on_each_member's_sign": {"agree": 32, "disagree": 0, "too_close_to_tell": 13}, "on_each_pair's_order": {"agree": 841, "disagree": 0, "too_close_to_tell": 149}, "mean_difference": 2.95, "mean_absolute_difference_as_percent_of_the_mean_size": 10.3, "mean_absolute_difference_in_changes_between_members_as_percent_of_their_mean_size": 10.3}}}, {"quantity": "the binding energy per interface, in meV/Å²"}, {"quantity": "the gap, in eV", "methods_and_checks": ["Plane-wave PAW DFT in VASP, for free-standing layers with static nuclei, each in its method's own structure. Any values in HSE06 or the RPA are instead single points on the r²SCAN+rVV10 structures. Each layer's type of structure is assumed, and it may never have been made in that form. A stacking's letters are its planes' sites from the bottom, with capitals for the anions and a space between layers. A step is the electrostatic potential in the vacuum above less that below. r²SCAN+rVV10's steps are 10% off measured ones in bilayers and 20% in thicker stacks, for BN and dichalcogenides. It puts MoS₂'s above those of WS₂, MoSe₂ and WSe₂, where the one study of all four puts it lowest. Binding energies and gaps weren't checked against measurements. "], "members": [{"member": "AbA BaB AbA BaB AbA", "r²SCAN+rVV10": 1.23, "LDA": 0.935, "HSE06": 1.686}, {"member": "AbA BaB AcA BaB AbA", "r²SCAN+rVV10": 1.24, "LDA": 0.938, "HSE06": 1.696}, {"member": "AbA BaB AcA CaC AcA", "r²SCAN+rVV10": 1.232, "LDA": 0.931, "HSE06": 1.689}, {"member": "AbA BaB AcA CbC BcB", "r²SCAN+rVV10": 1.219, "LDA": 0.901, "HSE06": 1.662}, {"member": "AbA BaB CbC BaB AbA", "r²SCAN+rVV10": 1.249, "LDA": 0.953, "HSE06": 1.69}, {"member": "AbA BaB CbC BcB CbC", "r²SCAN+rVV10": 1.228, "LDA": 0.923, "HSE06": 1.686}, {"member": "AbA BcB AbA BaB AbA", "r²SCAN+rVV10": 1.232, "LDA": 0.926, "HSE06": 1.689}, {"member": "AbA BcB AbA BaB AcA", "r²SCAN+rVV10": 1.243, "LDA": 0.943, "HSE06": 1.7}, {"member": "AbA BcB AbA BaB CbC", "r²SCAN+rVV10": 1.24, "LDA": 0.934, "HSE06": 1.666}, {"member": "AbA BcB AbA BcB AbA", "r²SCAN+rVV10": 1.26, "LDA": 0.964, "HSE06": 1.692}, {"member": "AbA BcB AbA BcB CaC", "r²SCAN+rVV10": 1.256, "LDA": 0.959, "HSE06": 1.684}, {"member": "AbA BcB AbA BcB CbC", "r²SCAN+rVV10": 1.255, "LDA": 0.958, "HSE06": 1.691}, {"member": "AbA BcB AbA CaC AbA", "r²SCAN+rVV10": 1.245, "LDA": 0.939, "HSE06": 1.663}, {"member": "AbA BcB AbA CaC AcA", "r²SCAN+rVV10": 1.222, "LDA": 0.904, "HSE06": 1.664}, {"member": "AbA BcB CaC AbA BaB", "r²SCAN+rVV10": 1.213, "LDA": 0.91, "HSE06": 1.618}, {"member": "AbA BcB CaC AbA BcB", "r²SCAN+rVV10": 1.204, "LDA": 0.893, "HSE06": 1.611}, {"member": "AbA BcB CaC AbA CaC", "r²SCAN+rVV10": 1.216, "LDA": 0.914, "HSE06": 1.62}, {"member": "AbA BcB CaC AcA BaB", "r²SCAN+rVV10": 1.245, "LDA": 0.941, "HSE06": 1.647}, {"member": "AbA BcB CaC AcA CaC", "r²SCAN+rVV10": 1.239, "LDA": 0.938, "HSE06": 1.647}, {"member": "AbA BcB CaC AcA CbC", "r²SCAN+rVV10": 1.24, "LDA": 0.933, "HSE06": 1.642}, {"member": "AbA BcB CaC BcB AbA", "r²SCAN+rVV10": 1.253, "LDA": 0.95, "HSE06": 1.658}, {"member": "AbA BcB CaC BcB CaC", "r²SCAN+rVV10": 1.253, "LDA": 0.954, "HSE06": 1.653}, {"member": "AbA BcB CaC BcB CbC", "r²SCAN+rVV10": 1.246, "LDA": 0.943, "HSE06": 1.657}, {"member": "AbA BcB CbC AcA CaC", "r²SCAN+rVV10": 1.236, "LDA": 0.934, "HSE06": 1.691}, {"member": "AbA BcB CbC AcA CbC", "r²SCAN+rVV10": 1.251, "LDA": 0.952, "HSE06": 1.689}, {"member": "AbA BcB CbC BaB AbA", "r²SCAN+rVV10": 1.236, "LDA": 0.931, "HSE06": 1.664}, {"member": "AbA BcB CbC BaB AcA", "r²SCAN+rVV10": 1.23, "LDA": 0.917, "HSE06": 1.655}, {"member": "AbA BcB CbC BcB AbA", "r²SCAN+rVV10": 1.243, "LDA": 0.943, "HSE06": 1.69}, {"member": "AbA BcB CbC BcB CaC", "r²SCAN+rVV10": 1.239, "LDA": 0.94, "HSE06": 1.684}, {"member": "AbA BcB CbC BcB CbC", "r²SCAN+rVV10": 1.236, "LDA": 0.939, "HSE06": 1.689}, {"member": "AbA CaC AbA BaB AbA", "r²SCAN+rVV10": 1.245, "LDA": 0.948, "HSE06": 1.688}, {"member": "AbA CaC AbA BaB AcA", "r²SCAN+rVV10": 1.247, "LDA": 0.947, "HSE06": 1.683}, {"member": "AbA CaC AbA BcB CaC", "r²SCAN+rVV10": 1.234, "LDA": 0.92, "HSE06": 1.652}, {"member": "AbA CaC AbA BcB CbC", "r²SCAN+rVV10": 1.241, "LDA": 0.934, "HSE06": 1.662}, {"member": "AbA CaC AbA CaC AbA", "r²SCAN+rVV10": 1.259, "LDA": 0.964, "HSE06": 1.694}, {"member": "AbA CaC AbA CaC AcA", "r²SCAN+rVV10": 1.246, "LDA": 0.946, "HSE06": 1.697}, {"member": "AbA CaC AcA BaB AbA", "r²SCAN+rVV10": 1.232, "LDA": 0.925, "HSE06": 1.685}, {"member": "AbA CaC AcA CaC AbA", "r²SCAN+rVV10": 1.239, "LDA": 0.94, "HSE06": 1.695}, {"member": "AbA CaC AcA CaC AcA", "r²SCAN+rVV10": 1.232, "LDA": 0.935, "HSE06": 1.688}, {"member": "AbA CaC AcA CbC BcB", "r²SCAN+rVV10": 1.238, "LDA": 0.939, "HSE06": 1.695}, {"member": "AbA CaC BcB AbA BaB", "r²SCAN+rVV10": 1.21, "LDA": 0.883, "HSE06": 1.653}, {"member": "AbA CaC BcB CaC AbA", "r²SCAN+rVV10": 1.256, "LDA": 0.958, "HSE06": 1.68}, {"member": "AbA CaC BcB CaC AcA", "r²SCAN+rVV10": 1.251, "LDA": 0.952, "HSE06": 1.684}, {"member": "AbA CaC BcB CbC BaB", "r²SCAN+rVV10": 1.235, "LDA": 0.928, "HSE06": 1.693}, {"member": "AbA CaC BcB CbC BcB", "r²SCAN+rVV10": 1.221, "LDA": 0.908, "HSE06": 1.68}], "agreement": {"margin": 0.01, "all methods": {"on_each_member's_sign": {"agree": 45, "disagree": 0}, "on_each_pair's_order": {"agree": 204, "disagree": 278, "too_close_to_tell": 508}}, "LDA against r²SCAN+rVV10": {"on_each_member's_sign": {"agree": 45, "disagree": 0}, "on_each_pair's_order": {"agree": 534, "disagree": 0, "too_close_to_tell": 456}, "mean_difference": -0.303, "mean_absolute_difference_as_percent_of_the_mean_size": 24.5, "mean_absolute_difference_in_changes_between_members_as_percent_of_their_mean_size": 49.5}, "HSE06 against r²SCAN+rVV10": {"on_each_member's_sign": {"agree": 45, "disagree": 0}, "on_each_pair's_order": {"agree": 285, "disagree": 85, "too_close_to_tell": 620}, "mean_difference": 0.435, "mean_absolute_difference_as_percent_of_the_mean_size": 35.2, "mean_absolute_difference_in_changes_between_members_as_percent_of_their_mean_size": 150.6}}}]}